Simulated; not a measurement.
{"property": "core-level binding energies and their shifts (XPS)", "surface": "β-Si₃N₄(10-10) with 4.5 NH₂ and 4.5 NH per nm²", "species": "O2 (oxygen), after a reaction on the surface. It is split into O (bonded to the surface's Si) and H2NO (with NH2 from the slab, with no bond to the surface). Within the adsorbate 1 O–O bond opened. Within the slab 1 Si–N bond opened.", "structure_from": "r²SCAN+rVV10 in our DFT code relaxed it, after a search with a learned potential. That search was for the whole adsorbate and met this product on the way, so other products may lie lower, and the barrier to it wasn't calculated. In that functional it lies at -0.24 eV from the clean slab and the free adsorbate.", "series": ["Core levels of the products of the adsorption of oxidants on β-Si₃N₄(10-10) with 4.5 NH₂ and 4.5 NH per nm², changing the oxidant", "Core levels of the products of the adsorption of O2 on NHx-ended silicon nitride, changing its form and face"], "slab": "The slab was cut from the bulk crystal, with six planes of Si. Its lowest layers are held at the bulk's places, and their cut bonds are capped with H. Its top was annealed with the learned potential PET-MAD-S 1.6, and r²SCAN+rVV10 then chose among several forms. Here its cell has 36 Si, 54 N, 30 H and 2 O in all, on 1.32 nm², which makes 0.76 of the added species per nm².", "definition": "A binding energy is the energy that takes one electron out of that atom's core shell, with the other electrons relaxed and the nuclei held, as in the main line of an X-ray photoelectron spectrum (XPS). It counts from the clean face's vacuum level, with the substrate's own lines held where they are on the clean face, as spectra are aligned in practice. A measured spectrum counts from the sample's Fermi level, and so lies several eV lower, so it's the distances between the lines here, the substrate's included, that compare with one. A shift is this line less the other, so that a positive one is a higher binding energy. Its initial-state part is the change in the depth of the shell's Kohn–Sham level without a hole, and its final-state part is the rest, which is negative where the hole is better screened. Satellites, multiplets and vibrations are left out.", "method": "Plane-wave PAW DFT in VASP 6.6.1, in r²SCAN, HSE06 and PBEsol, all on that one structure, with a cutoff of 450 eV, real-space projectors, Gaussian smearing of 0.05 eV, the Γ point, and the Coulomb kernel cut off across the vacuum. The PAW files are Si_GW, N_GW, H and O. Each energy is the difference of two self-consistent total energies, with and without the hole (ΔSCF). The hole is spherical and has no spin, and the rest of the core is frozen. The runs have no spin. The electron leaves the slab. Our own classical correction turns the thin slab, with a hole in every cell, into a thick solid with one hole. It treats the hole as a charge in a layered dielectric (after Komsa and Pasquarello, Phys. Rev. Lett. 110, 095505, 2013), whose permittivity is the slab's own answer to a field in r²SCAN. With a hole the bands' fillings are held, with few or no empty bands, so VASP's warnings of too few bands and of their order are expected. The energy is minimised until a step gains under 3 meV, or for at most 16 steps (twice, if those still gain over 30), in PBEsol from the ground state's orbitals, and then in each other functional from the last one's. That aims at the state which grows out of the ground state, though where the hole pulls an empty level down, electrons can drift into it. Charges are Bader's, from critic2, and count the hole's own. They're only a rough guide to a shift, since a hole makes its atom's basin swell, and the border between two atoms of one element moves easily. So a species' gain of Bader electrons overstates what the hole draws from the slab, most of all where its atom is bonded to the surface. A bond here is a distance within about 0.4 Å of the sum of two covalent radii.", "scale": "The calculation gives only differences, so each functional is made to match one measured line of each element, which no shift depends on: O 1s at 539.9 eV in H2O gas (as given by Ozaki et al., 2016); Si 2p3/2 at 107.1 eV in SiH4 gas (our estimate from the 107.3 eV that Ozaki et al., 2016 give for Si 2p, which we take for the doublet's centre); N 1s at 405.52 eV in NH3 gas (as given by Jana and Herbert, 2023).", "known_errors": "Our lab check was on OH, water and small molecules on oxides, half of them on TiO₂. r²SCAN missed 14 measured shifts between two lines of one element in one sample by 0.30 eV on average, or 11% of their mean size (HSE06 by 0.31 eV and PBEsol by 0.29 eV), and by 1.1 at most, and had the right sign in 14 of the 14 of 0.2 eV or more. It missed 4 distances between lines of unlike elements by 0.34 eV on average, or 0.16% (HSE06 by 0.26 eV and PBEsol by 0.53 eV), and by 0.5 at most. That met our own marks. It had no case like this one, with such a species on this sort of substrate, so these values' errors may be larger. On the molecules by which we chose the PAW files, r²SCAN's shifts differed on average from those of all-electron PySCF, whose whole core relaxes, by 0.03 eV for O (2%; 8 molecules; 0.05 eV in the final-state part alone), 0.18 eV for Si (7%; 6 molecules; 0.11 eV in the final-state part alone) and 0.04 eV for N (1%; 8 molecules; 0.02 eV in the final-state part alone). In tests on a few insulators and semiconductors, a line moved by 0.03 eV on average and 0.16 at most with the holes twice as far apart, at the same coverage (21 holes, in PBEsol); by 0.03 eV on average and 0.10 at most with a thicker slab (9 holes, in PBEsol); by 0.01 eV on average and 0.08 at most with a finer k-mesh (15 holes, in PBEsol); by 0.03 eV on average and 0.13 at most with a cutoff of 600 eV and exact projectors (9 holes, in r²SCAN). Between our thin slabs of one compound, the distance of the substrate's own lines from each other varies by up to about 0.4 eV (0.7 in SrTiO₃). No shift of a surface species from a free molecule was checked against measurements, and such a one also has the error of the face's vacuum level. The lines are for this coverage, and include the field of the species in the other cells. In three PBEsol tests outside metals, a quarter of the coverage moved a line by 0.14 to 0.37 eV, or 14 to 27% of the species' change to the vacuum level. A line also depends on its structure: bonds 0.02 Å shorter moved one molecule's Hf 4f by 0.22 eV.", "substrate": {"about": "Its own lines are of a hole on one atom near the clean slab's middle, which is only 4 Å under its outermost atoms, moved by their initial-state shifts to the mean of that element's atoms there.", "binding_energy_eV": {"Si 2p3/2": {"r²SCAN": 105.57, "HSE06": 105.59, "PBEsol": 105.45}, "N 1s": {"r²SCAN": 401.35, "HSE06": 401.4, "PBEsol": 401.47}}, "electronic_permittivity_in_the_slab's_middle_in_r²SCAN": 3.7, "change_of_the_vacuum_level_from_the_clean_face's_in_r²SCAN_eV": 0.22}, "lines": [{"line": "O 1s", "atom": "O1", "which_is": "O, bonded to Si of the surface", "atoms_like_it_with_itself": 1, "bond_lengths_ang": {"surface Si": [1.62]}, "hydrogen_bonds": ["accepted from N, 1.97 Å from the H", "accepted from N, 2.04 Å from the H"], "height_over_the_clean_face's_outermost_heavy_atom_ang": -0.1, "rerun": "So r²SCAN and HSE06 were run again from r²SCAN's own ground state, which stops sooner, with less of that transfer, and those are the values here. Where a transfer is real, the first value may be the better one. PBEsol's correction for the images takes the new dipole too. At first r²SCAN gave 533.36 eV.", "doubt": "Its energy was slow to settle, probably as electrons drifted into a level that the hole pulls down. So every functional's value may include some or all of that transfer, and a measured line may be split, or lie higher. ", "binding_energy_eV": {"r²SCAN": 533.6, "HSE06": 533.49, "PBEsol": 533.77}, "shifts": [{"from": "free H2O's O bonded to 2 H", "eV": {"r²SCAN": -6.3, "HSE06": -6.41, "PBEsol": -6.13}, "initial-state_part_in_r²SCAN_eV": -1.63, "final-state_part_in_r²SCAN_eV": -4.67}], "in_r²SCAN": {"bader_charge_without_and_with_the_hole_e": [-1.19, -0.82], "species'_gain_of_bader_electrons_with_the_hole": 0.58, "correction_for_the_hole's_images_already_included_eV": 2.16}}, {"line": "O 1s", "atom": "O2", "which_is": "O, bonded to N of the surface", "atoms_like_it_with_itself": 1, "bond_lengths_ang": {"surface N": [1.24]}, "height_over_the_clean_face's_outermost_heavy_atom_ang": 0.5, "binding_energy_eV": {"r²SCAN": null, "HSE06": null, "PBEsol": null}}, {"line": "Si 2p3/2", "atom": "Si3", "which_is": "surface Si bonded to 3 N, and to O of the species", "atoms_like_it_with_itself": 1, "bond_lengths_ang": {"N": [1.73, 1.73, 1.74], "species O": [1.62]}, "height_over_the_clean_face's_outermost_heavy_atom_ang": -1.7, "binding_energy_eV": {"r²SCAN": 105.26, "HSE06": 105.26, "PBEsol": 105.16}, "shifts": [{"from": "the substrate's own line", "eV": {"r²SCAN": -0.31, "HSE06": -0.33, "PBEsol": -0.29}, "initial-state_part_in_r²SCAN_eV": -0.33, "final-state_part_in_r²SCAN_eV": 0.02}], "in_r²SCAN": {"bader_charge_without_and_with_the_hole_e": [3.1, 3.13], "correction_for_the_hole's_images_already_included_eV": 2.07}}, {"line": "N 1s", "atom": "N4", "which_is": "surface N bonded to 2 H, and to O of the species", "atoms_like_it_with_itself": 1, "bond_lengths_ang": {"H": [1.02, 1.06], "species O": [1.24]}, "hydrogen_bonds": ["donated to N, 1.77 Å from the H"], "height_over_the_clean_face's_outermost_heavy_atom_ang": 0.3, "rerun": "So r²SCAN and HSE06 were run again from r²SCAN's own ground state, which stops sooner, with less of that transfer, and those are the values here. Where a transfer is real, the first value may be the better one. PBEsol's correction for the images takes the new dipole too. At first r²SCAN gave 405.24 eV.", "doubt": "Its energy was slow to settle, probably as electrons drifted into a level that the hole pulls down. So every functional's value may include some or all of that transfer, and a measured line may be split, or lie higher. ", "binding_energy_eV": {"r²SCAN": 405.48, "HSE06": 405.69, "PBEsol": 405.33}, "shifts": [{"from": "the substrate's own line", "eV": {"r²SCAN": 4.13, "HSE06": 4.29, "PBEsol": 3.85}, "initial-state_part_in_r²SCAN_eV": 4.43, "final-state_part_in_r²SCAN_eV": -0.3}], "in_r²SCAN": {"bader_charge_without_and_with_the_hole_e": [-0.34, -0.67], "correction_for_the_hole's_images_already_included_eV": 2.14}}], "agreement_of_the_functionals": {"shifts_whose_sign_they_agree_on": 3, "shifts_whose_sign_they_disagree_on": 0, "their_mean_span": "0.25 eV, or 7% of the shifts' mean size"}, "clean_face's_top_atoms'_binding_energies_in_r²SCAN_eV": ["N bonded to 2 H and Si, 0.0 Å deep: 402.44", "Si bonded to 4 N, 1.7 Å deep: 105.68", "N bonded to H and 2 Si, 2.2 Å deep: 401.51", "N bonded to 3 Si, 2.4 Å deep: 401.51", "Si bonded to 4 N, 2.9 Å deep: 105.57", "Si bonded to 4 N, 3.2 Å deep: 105.54"], "structure": {"about": "In Å, with z along the outward normal. The atoms with lines are numbered, and the rest of the species and the slab's nearest atoms follow.", "cell_ang": [[11.558, 0.0, 0.0], [-1.572, 11.451, 0.0], [0.0, 0.0, 20.0]], "atoms": ["O1 0.00 0.00 0.00", "O2 1.04 1.56 0.58", "Si3 0.05 0.18 -1.61", "N4 2.26 1.55 0.36", "H 2.85 1.04 1.02", "H 2.66 1.83 -0.58", "N -1.02 -1.00 -2.30", "N -0.51 1.73 -2.12", "N 1.68 -0.17 -2.13", "H -1.40 1.29 0.49", "H 1.37 -1.42 0.52", "N 3.55 1.89 -2.11", "H 1.18 3.76 -1.17", "N -2.04 2.00 0.14", "H 4.24 1.24 -1.71", "N 2.19 -1.87 0.12", "Si -2.11 2.09 -1.56", "Si 2.25 -1.72 -1.60", "Si -0.46 -2.58 -2.77", "Si 0.39 2.77 -3.15", "Si 2.59 0.88 -3.16", "Si -2.65 -0.65 -2.77", "H 3.02 -1.55 0.60", "N 1.49 1.82 -4.10", "N 1.17 -2.90 -2.28", "N -3.20 0.92 -2.29", "N 1.33 3.82 -2.16", "H -2.92 1.99 0.63"]}, "run_times": ["the ground state of a slab in VASP, in PBEsol and then r²SCAN and then HSE06, with its answer to a field (122 atoms): 713 s on 16 vCPUs (AMD EPYC).", "a core hole of a slab in VASP, in PBEsol and then r²SCAN and then HSE06, 4 runs (122 atoms): 351 to 687 s each on 16 vCPUs (AMD EPYC, Intel Xeon).", "a core hole of a slab in VASP, in r²SCAN and then HSE06, 2 runs (122 atoms): 549 to 999 s each on 16 vCPUs (AMD EPYC, Intel Xeon)."]}